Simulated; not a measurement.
{"formula": "Na2MoO4", "space_group": "Fd-3m", "property": "relaxed structure and ground state", "method": {"name": "AM05", "program": "VASP 6.6.1", "in_general": "The crystal is relaxed with density functional theory in VASP, a plane-wave PAW code, using AM05, a GGA functional, with spin. DFT starts from a learned potential's guess (PET-MAD or PET-OMat) where that lies near the starting structure, and from the starting structure too where the guess goes far. A few collinear magnetic orders are tried wherever a moment survives, and the relaxation keeps the starting symmetry unless such an order lowers it. All this is at 0 K, for perfectly ordered crystals, without zero-point energy, spin–orbit coupling, a Hubbard U or long-range dispersion forces. VASP gives the energies, forces and stresses, and our own optimiser moves the atoms and the cell, with the stress corrected for the finite cutoff."}, "structure": {"origin_choice": 2, "cell": {"a": 9.168}, "sites": [["Na", "16c", 0, 0, 0], ["Mo", "8b", 0.375, 0.375, 0.375], ["O", "32e", 0.2633, 0.2633, 0.2633]], "relaxed_in": "AM05", "starting_structure": "a measured one from the Crystallography Open Database", "before_relaxation": {"space_group": "Fd-3m", "origin_choice": 2, "cell": {"a": 9.109}, "sites": [["Na", "16c", 0, 0, 0], ["Mo", "8b", 0.375, 0.375, 0.375], ["O", "32e", 0.2627, 0.2627, 0.2627]]}}, "values": {"volume_Å3_per_atom": 13.76, "density_g_per_cm3": 3.55, "band_gap_eV": 4.46, "least_direct_gap_eV": 4.48, "magnetic_order": "none"}, "measured": ["Measured at 298 K: a = 9.109 Å (Fortes, Acta Crystallographica E, 2015; COD 2240655). The relaxed volume is 2.0% larger. In the measured cell, the relaxed fractional coordinates put every atom within 0.01 Å of its measured place."], "notes_on_the_results": {"notes": ["Relaxed Na₂MoO₄: space group Fd-3m, 14 atoms in the primitive cell, 13.76 Å³ per atom, 3.55 g/cm³", "Neighbours: Na has 6 O at 2.42 Å [NaO₆ octahedron, angles 84 to 96°]. Mo has 4 O at 1.77 Å [MoO₄ tetrahedron]. O has 1 Mo at 1.77 Å and 3 Na at 2.42 Å. The shortest Na–Na distance is 3.24 Å, Na–Mo 3.80 Å and Mo–Mo 3.97 Å.", "Elemental O couldn't be calculated in AM05, so there is no formation energy.", "Magnetism: no moments survive from a start with parallel spins.", "Band gap (AM05): 4.46 eV, indirect, from Γ to a point near k = (0.48, 0, 0). The least direct gap is 4.48 eV, at Γ. Here k is in the reciprocal axes of the conventional cell."]}, "run_times": {"this_calculation": ["VASP, AM05 single point, 2 runs (14 atoms): 26 s (3×3×3 k-mesh, spin-polarised, light settings) and 38 s (5×5×5 k-mesh) on 16 vCPUs.", "The learned potential PET-OMat, finite-difference Hessian to precondition DFT's relaxation (14 atoms): 13 s on 4 vCPUs (AMD EPYC).", "VASP, AM05 relaxation (14 atoms, 3×3×3 k-mesh, 4 steps): 52 s on 16 vCPUs (Intel Xeon).", "VASP, AM05 single point with band energies (14 atoms, 4×4×4 k-mesh, bands at 41 k-points): 68 s on 16 vCPUs (AMD EPYC).", "Together these used 50 vCPU-minutes."]}}